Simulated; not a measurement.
{"formula": "Rb5Pu2O8(O2)2", "space_group": "P-1", "property": "magnetic ordering temperature, exchange couplings and magnons", "method": {"name": "r²SCAN fit to collinear orders' energies, with a classical Monte Carlo", "program": "The DFT code and UppASD 6.0.2", "known_error": "Our tests had too few crystals with such spins to give its error."}, "notes": ["These values belong to the calculated collinear order, which may well not be the real one, and another order would have others.", "The couplings are from the energies of collinear orders, with the relaxed crystal held. 23 runs were made, in cells of up to 38 atoms. The k-meshes have 24 to 60 points.", "The Curie–Weiss temperature is much rougher than an ordering temperature, and can have the wrong sign where couplings compete.", "With the same couplings, quantum spins S would have mean-field and Curie–Weiss temperatures (S + 1)/S times as large as these classical ones.", "The remaining notes are on the crystal's structure and ground state.", "A partly filled 5f shell has several states in r²SCAN, and a calculation can end in one that is up to 0.1 eV per atom above the lowest, with another gap and another ranking of the magnetic orders.", "r²SCAN puts the filled 5f levels of plutonium too high and the empty ones too low, so the real gap may be much wider than r²SCAN's, as it was by 1.5 to 2 eV in our tests of three dioxides.", "r²SCAN can choose the wrong magnetic order, or give one to a crystal that really has none."], "caution": "Some of these results are doubtful; see the notes after them.", "values": {"curie_temperature_K": null}, "structure": {"cell": {"a": 6.724, "b": 7.555, "c": 9.345, "alpha": 79.07, "beta": 85.71, "gamma": 64.07}, "sites": [["Rb", "1a", 0, 0, 0], ["Rb", "2i", 0.0518, 0.7318, 0.5085], ["Rb", "2i", 0.4578, 0.276, 0.2432], ["Pu", "2i", 0.5001, 0.2447, 0.735], ["O", "2i", 0.2803, 0.4803, 0.7831], ["O", "2i", 0.2698, 0.9925, 0.3119], ["O", "2i", 0.2929, 0.1624, 0.6872], ["O", "2i", 0.2853, 0.6857, 0.2104], ["O", "2i", 0.5305, 0.0735, -0.0108], ["O", "2i", 0.4847, 0.4108, 0.4999]], "relaxed_in": "r²SCAN", "starting_structure": "a calculated one from the Alexandria database"}, "ground_state": {"method": "r²SCAN", "program": "dft", "energy_above_hull_meV_per_atom": 67, "magnetic_order": "ferromagnetic", "kind_of_order_is_decided_in_this_method": false}, "notes_on_the_results": {"notes": ["The fit is too poor for any of the figures below to be given as a value. Such a misfit comes from couplings of more than two spins, from orbitals that are filled differently in different orders, or from longer couplings than could be fitted.", "They are fitted to E = −Σ J e·e over pairs of unit vectors, so a positive J favours parallel spins. There are 7 couplings, out to 7.6 Å, which take in those of longer bonds. Of the couplings, 3 are too small to tell from none, and taken as none. The fit misses the energies by 42 meV per spin, where those energies span 270 meV per spin. The spins are Pu 1.4 μB, by the orders' net moments. Spin–orbit coupling is left out, and the functional describes the f moments of Pu badly, so what follows may be far from the truth.", "The chief couplings in meV, each with the first atom's number of such neighbours: Pu–Pu +171.7 (1 at 5.59 Å), −46.1 (1 at 6.83 Å), −48.0 (1 at 7.40 Å), +33.3 (2 at 7.56 Å).", "All of one atom's couplings add up to: Pu +144 meV.", "Cooled in UppASD, the model ends in a spiral or canted state, 48 meV per spin below this order. That gain is 39.9% of the cooled state's energy. In that state the Pu–Pu pairs at 7.40 Å that are parallel in this order have a mean cosine of −1.00. The gain is under twice what the fit misses its own energies by, so it doesn't show which state is really lower.", "In a classical Monte Carlo (UppASD) the cooled state orders at 165 K, against 929 K in mean field. That state isn't the collinear order that was calculated. In one direction its order has next to no stiffness, since its layers or chains are hardly coupled or since couplings cancel, and a lone layer or chain of such spins never quite orders. So the Monte Carlo's figure is only an estimate: the temperature at which the order spreads across the finite sample that was simulated, or across one of its layers. Whether and where the real crystal orders would depend on its anisotropy and on quantum fluctuations, which are left out. The Curie–Weiss temperature is +558 K for these classical spins.", "The remaining notes are on the crystal's structure and ground state.", "The crystal's relaxation moved far from the starting structure.", "The ground state's moments on plutonium are the spins alone, without the orbital moments that spin–orbit coupling brings. The real moments on plutonium, and their order, may be quite different, or they may vanish.", "The magnetic order is undecided, since the lowest states are too close to rank with confidence.", "The gap depends on the order: in r²SCAN and on the same k-points, another state, with opposed spins and no net moment, has a gap that is 0.07 eV wider."]}, "run_times": {"this_property": ["r²SCAN single point, 23 runs (spin-polarised): from 20 s (19 atoms, 60 k-points) to 8.4 min (38 atoms, 36 k-points) on 16 vCPUs, summing to 39 min.", "UppASD, classical Heisenberg Monte Carlo temperature scan with the model's ground state (2 spins and 5 couplings per cell, supercells of some thousands of spins): 48 s on 16 vCPUs (AMD EPYC).", "Together these used 11 vCPU-hours."]}}